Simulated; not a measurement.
{"formula": "Sr3Ni2In3", "space_group": "Cmcm", "property": "plasma frequency and Fermi velocity", "method": {"name": "r²SCAN", "program": "The DFT code and BoltzTraP2 26.3.1", "known_error": "In our tests on 28 metals, its plasma frequencies missed the measured ones by 13% in the median and were mostly too high, most of all in the magnets Fe and FeSn, at 1.7 and 2.6 times the measured."}, "notes": ["BoltzTraP2 interpolated the bands from 1638 irreducible k-points. The sums over the Fermi surface are at 300 K, without spin–orbit coupling. The plasma frequency is Drude's, unscreened. All electrons are taken to have one mean free path λ, which isn't calculated. Correlations that make electrons heavier are left out."], "values": {"plasma_frequency_eV": 2.94, "rms_fermi_velocity_1e5_m_per_s": 4.16, "resistivity_times_mean_free_path_1e-16_ohm_m2": 25.3, "lowest_plasma_frequency_eV": 1.4, "highest_plasma_frequency_eV": 4.34, "resistivity_times_mean_free_path_along_best_axis_1e-16_ohm_m2": 11.7, "resistivity_times_mean_free_path_along_worst_axis_1e-16_ohm_m2": 94.8}, "structure": {"cell": {"a": 4.384, "b": 11.834, "c": 16.608}, "sites": [["Sr", "4c", 0, 0.1472, 0.25], ["Sr", "8f", 0, 0.4441, 0.106], ["Ni", "8f", 0, 0.2638, 0.6112], ["In", "4c", 0, 0.8505, 0.25], ["In", "8f", 0, 0.169, 0.0392]], "relaxed_in": "r²SCAN", "starting_structure": "a calculated one from the Alexandria database"}, "ground_state": {"method": "r²SCAN", "program": "dft", "energy_above_hull_meV_per_atom": 89, "magnetic_order": "none"}, "notes_on_the_results": {"notes": ["The plasma frequency is 4.34 eV along a, 2.25 along c and 1.40 along b, with a root mean square of 2.94. On their own k-mesh, these sums have 0.51 states per eV and atom at the Fermi level.", "The resistivity times λ is 11.7 × 10⁻¹⁶ Ω m² along a, 44.1 along c and 94.8 along b, with a harmonic mean of 25.3.", "The remaining notes are on the crystal's structure and ground state.", "Another structure of this formula, one from Alexandria in space group C2/m, lies 47 meV per atom below the crystal."]}, "run_times": {"this_property": ["r²SCAN single point with band energies, 10 runs (16 atoms, 120 k-points): from 23 s (bands at 50 k-points) to 95 s (bands at 320 k-points) on 16 vCPUs (Intel Xeon), summing to 9.6 min.", "BoltzTraP2, band interpolation and Boltzmann transport, 5 runs (16 atoms): from 2 s (10 bands, 50 irreducible k-points) to 13 s (11 bands, 1,638 irreducible k-points) on 4 vCPUs (AMD EPYC), summing to 23 s.", "Together these used 2.6 vCPU-hours."]}}